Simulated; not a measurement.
{"formula": "RbVO(P2O7)", "space_group": "P2_1/c", "property": "band gap under pressure", "method": {"name": "r²SCAN, from cells of slightly less and more volume with the shape and atoms relaxed, at 0 K", "program": "dft", "known_error": "In our tests of r²SCAN on nine mostly stiff crystals without moments, the gap's dE/d ln V was on average 1.0 eV from the measured one and its dE/dP 7 meV per GPa, though a soft crystal's error per GPa can be many times that."}, "notes": ["The remaining notes are on the crystal's structure and ground state.", "In our tests on thirteen oxides of pentavalent V, the gap in r²SCAN was from 13% narrower than the measured one to 30% wider, and more often wider."], "caution": "The crystal's structure or ground state is in some doubt; see the notes after the results.", "values": {"gap_slope_with_pressure_meV_per_GPa": 54.9, "gap_slope_with_log_volume_eV": -1.14, "least_direct_gap_slope_with_log_volume_eV": -1.15, "hydrostatic_bulk_modulus_GPa": 20.7}, "structure": {"cell": {"a": 4.694, "b": 9.078, "c": 16.617, "beta": 91.62}, "sites": [["Rb", "4e", 0.1487, 0.1654, 0.4187], ["V", "4e", 0.1033, 0.0851, 0.1656], ["P", "4e", 0.3515, 0.0879, 0.7416], ["P", "4e", 0.4077, 0.7043, 0.9002], ["O", "4e", 0.0356, 0.0229, 0.8981], ["O", "4e", 0.0958, -0.0185, 0.7415], ["O", "4e", 0.1615, 0.739, 0.3459], ["O", "4e", 0.2846, 0.253, 0.2554], ["O", "4e", 0.3501, 0.1825, 0.0922], ["O", "4e", 0.3201, 0.6427, 0.9781], ["O", "4e", 0.4141, 0.5335, 0.7003], ["O", "4e", 0.4647, 0.0686, 0.6516]], "relaxed_in": "r²SCAN", "starting_structure": "a measured one from the Crystallography Open Database"}, "ground_state": {"method": "r²SCAN", "program": "dft", "energy_above_hull_meV_per_atom": 0, "band_gap_eV": 2.2, "magnetic_order": "none"}, "notes_on_the_results": {"notes": ["With 2% less and more volume (steps of 0.02 in ln V), and the shape and atoms relaxed, the pressure changes by +0.41 and −0.42 GPa, which is a bulk modulus of 20.7 GPa. Each 1% of volume changes a by 0.13%, b by 0.21% and c by 0.63%, and the angles too.", "The r²SCAN gap changes by +23 meV when squeezed and by −22 meV when stretched, so dE/d ln V is −1.14 eV and dE/dP is 54.9 meV per GPa.", "The gap stays direct, so the least direct gap has nearly the same slope.", "The remaining notes are on the crystal's structure and ground state.", "Learned potentials relaxed some other structures of this formula and put them higher, and DFT didn't calculate them, so one may still be lower."]}, "run_times": {"this_property": ["r²SCAN relaxation in a fixed cell, 9 runs (48 atoms, 56 k-points): from 49 s (6 steps) to 2.4 min (7 steps) on 16 vCPUs, summing to 12 min.", "r²SCAN single point with band energies, 3 runs (48 atoms, 16 k-points): from 14 s to 38 s (both of those: bands at 24 k-points) on 16 vCPUs, summing to 71 s.", "Together these used 3.6 vCPU-hours."]}}